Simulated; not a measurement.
{"formula": "LaMgON", "space_group": "Pca2_1", "property": "large polarons", "method": {"name": "r²SCAN, by Fröhlich's model and Feynman's solution of it, from the band masses, the Born charges and the vibrations at Γ", "program": "dft", "known_error": "In our tests on six simple semiconductors and halides, the electrons' coupling lay within 20% of the value that follows from measurements in five (listed by Devreese, arXiv:cond-mat/0004497) and was half of it in CuCl (whose measured phonon we took from memory), and holes, edges of d or f bands and compounds of Pb, Bi or Po weren't tested."}, "notes": ["Masses are in electron masses, at the polar phonons' energy from each band edge, and α is the Fröhlich coupling. The model leaves out short-range forces, which can trap a carrier whatever its α.", "Here k is in the reciprocal vectors of the cell that is given.", "The remaining notes are on the crystal's structure and ground state.", "The gap in r²SCAN is typically 20 to 30% too narrow, by our tests."], "structure": {"cell": {"a": 5.748, "b": 8.114, "c": 5.39}, "sites": [["La", "4a", 0.0286, 0.1527, 0], ["Mg", "4a", 0.0659, 0.6023, 0.0156], ["O", "4a", 0.1163, 0.5799, 0.3775], ["N", "4a", 0.0457, 0.1484, 0.473]], "relaxed_in": "r²SCAN", "starting_structure": "a calculated one from the Open Quantum Materials Database"}, "values": {"electron_frohlich_coupling": 2.59, "electron_polaron_binding_meV": 165, "electron_polaron_mass_m_e": 2.3, "hole_frohlich_coupling": 2.49, "hole_polaron_binding_meV": 157, "hole_polaron_mass_m_e": 2.1, "mean_longitudinal_polar_phonon_meV": 60}, "ground_state": {"method": "r²SCAN", "program": "dft", "energy_above_hull_meV_per_atom": 87, "magnetic_order": "none"}, "notes_on_the_results": {"notes": ["ε∞ is 5.25 and ε₀ is 21.4, and 1/ε∞ − 1/ε₀, as a mean over directions, is 0.142. The longitudinal polar modes that screen most lie between 35 and 80 meV.", "Electrons, at the zone-boundary point k = (0, 0.5, 0): the conductivity mass is 1.1, and α uses ⟨√m⟩² = 1.5. Summed over the polar modes, α is 2.59, and with a mean phonon of 61 meV the length √(ħ/2mω) is 6.5 Å. The polaron is bound by 165 meV, and its mass is 2.3. With the band's anisotropy, the coupling adds to the polaron's mass, to first order, as α = 3.47 would in a round band. By direction and band, the masses run from about 0.70 to 19 or more, so one mass stands for them only roughly. The band is no ellipsoid, and by a rough estimate its warping could change the polaron's mass by a tenth to a fifth. At Γ the conduction bands are within 0.04 eV of this edge, which a parabola with that conductivity mass wouldn't be, so the electrons' values are rough.", "Holes, at Γ: the conductivity mass is 0.97, and α uses ⟨√m⟩² = 1.4. Summed over the polar modes, α is 2.49, and with a mean phonon of 61 meV the length √(ħ/2mω) is 6.7 Å. The polaron is bound by 157 meV, and its mass is 2.1. With the band's anisotropy, the coupling adds to the polaron's mass, to first order, as α = 3.74 would in a round band. By direction and band, the masses run from about 0.36 to 7.5 or more, so one mass stands for them only roughly.", "Each band within 0.12 eV of an edge is calculated out to 0.4 Å⁻¹ from it, and interpolated smoothly between the calculated directions. The conductivity mass is from the carriers' mean squared speed in those bands, by Boltzmann's weights. Their kT is set to two fifths of the phonons' energy, so that a parabolic band's current would be carried at that energy.", "For the coupling and the range of masses, a band is taken as a parabola in each direction, which understates α and the polaron's mass where it flattens further out. Where it doesn't reach the phonons' energy, the parabola is fitted where it comes nearest to that, and is rough. In the coupling, a split-off band counts by its Boltzmann factor at 300 K, or is left out if it's over 0.04 eV away and flat in some direction. A polaron's mass is the conductivity mass times the factor that Feynman's whole solution gives for the ellipsoid that best fits its band."]}, "run_times": {"this_property": ["r²SCAN DFPT Γ-point phonons, permittivity and Born charges with their ground state (16 atoms, 72 k-points, further k-points of its own for the field's response): 1.7 min on 16 vCPUs (Intel Xeon).", "r²SCAN single point with band energies, 2 runs (16 atoms, 36 k-points, bands at 56 k-points): 17 to 33 s each on 16 vCPUs (Intel Xeon).", "r²SCAN single point with band energies (16 atoms, 36 k-points, bands at 169 k-points): 87 s on 4 vCPUs (Intel Xeon).", "Together these used 47 vCPU-minutes."]}}